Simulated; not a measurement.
{"formula": "Ba5SiO4Br6", "space_group": "C2/c", "property": "surface energy and band edges", "of": {"face": "(1 2 -1)", "terminations": ["4 Ba (out of Ba4O2), with Br at 0.22 Å, OBr2 (out of O2Br6) at 0.39 Å, 2 O (out of Ba4O2) at 0.81 Å and BaOBr2 at 1.14 Å beneath it as cut", "4 Ba (out of Ba4O2), with Br at 0.22 Å, OBr4 (out of O2Br6) at 0.40 Å, 2 O (out of Ba4O2) at 0.81 Å and BaOBr2 at 1.14 Å beneath it as cut"]}, "method": {"name": "r²SCAN+rVV10 on a slab", "program": "dft"}, "notes": ["The cut isn't flat, but goes round some atoms.", "The cut breaks 15.8 Ba–Br (3.15 to 3.74 Å) and 1.3 Ba–O (2.63 Å) bonds per nm², for the two new faces together.", "The slab's two sides differ, so its energy and stress are their means, and any pair of numbers is in the order of the terminations.", "The slab is bare and stoichiometric. A learned potential (PET-OMat) chose its cut.", "The remaining notes are on the crystal's structure and ground state.", "The gap in r²SCAN+rVV10 is typically 20 to 30% too narrow, by our tests."], "caution": "Some of these results are doubtful; see the notes after them.", "structure": {"cell": {"a": 9.69, "b": 15.154, "c": 12.073, "beta": 105.18}, "sites": [["Ba", "4e", 0, 0.7095, 0.25], ["Ba", "8f", 0.0501, 0.122, 0.4839], ["Ba", "8f", 0.1598, 0.4242, 0.1349], ["Si", "4e", 0, 0.9251, 0.25], ["O", "8f", 0.0773, 0.0195, 0.8658], ["O", "8f", 0.1185, 0.1402, 0.7158], ["Br", "4c", 0.25, 0.25, 0], ["Br", "4e", 0, 0.2564, 0.25], ["Br", "8f", 0.134, 0.3496, 0.5507], ["Br", "8f", 0.1879, 0.4678, 0.8675]], "relaxed_in": "r²SCAN+rVV10", "starting_structure": "a calculated one from the Materials Project", "slab": {"atoms": 192, "thickness_A": 16.9, "surface_cell": {"a": 13.36, "b": 23.03, "gamma": 80.3}}}, "values": {"mean_surface_energy_J_per_m2": null, "ionisation_energy_eV": null, "electron_affinity_eV": null}, "ground_state": {"method": "r²SCAN+rVV10", "program": "dft", "energy_above_hull_meV_per_atom": 0, "magnetic_order": "none"}, "notes_on_the_results": {"notes": ["As cut, the slab has an electric field inside, from a polar cut or from charge that passes between its sides, and it wasn't relaxed. Another termination of this face needn't have one. Such a field tilts a slab's levels, and makes its energy depend on its thickness. So its figures are unreliable, and none is given as a value."], "on_the_method": {"known_error": "None applies, since it gives no value."}}, "run_times": {"this_property": ["The learned potential PET-OMat, first guess at the structure, which DFT may not use (32 atoms): 13 s on 4 vCPUs (AMD EPYC).", "The learned potential PET-OMat, screening and relaxations of candidate slabs, 3 runs (at most 128 atoms): from 2.5 min (1 face) to 16 min (15 faces) on 16 vCPUs (Intel Xeon), summing to 22 min.", "r²SCAN+rVV10 single point, 18 runs: from 16 s (32 atoms, 24 k-points) to 12 min (32 atoms, 345 k-points) on 16 vCPUs, summing to 44 min.", "r²SCAN+rVV10 single point (192 atoms, 15 k-points, cell with vacuum): 8.2 min on 32 vCPUs (AMD EPYC).", "r²SCAN+rVV10 relaxation in a fixed cell, 6 runs (2 k-points, cell with vacuum): from 48 s (64 atoms, 8 steps) to 4.8 min (192 atoms, 7 steps) on 16 vCPUs, summing to 13 min.", "r²SCAN+rVV10 single point with band energies, 4 runs: from 11 s (32 atoms, 12 k-points, bands at 1 k-point) to 17 min (192 atoms, 4 k-points, bands at 14 k-points, cell with vacuum) on 16 vCPUs, summing to 29 min.", "r²SCAN+rVV10 single point with band energies (32 atoms, 8 k-points, bands at 1 k-point): 33 s on 4 vCPUs (Intel Xeon).", "HSE06 single point with band energies (32 atoms, 8 k-points, bands at 1 k-point): 25 s on 32 vCPUs (AMD EPYC).", "HSE06 single point, 3 runs (cell with vacuum): from 85 s (64 atoms, 2 k-points) to 2.8 min (128 atoms, 1 k-point) on 16 vCPUs (AMD EPYC), summing to 6.8 min.", "Together these used 36 vCPU-hours.", "These runs were for 5 cuts of its faces together."]}}